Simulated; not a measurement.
{"formula": "CaCuO2", "space_group": "P4/mmm", "property": "orbital make-up of the electronic states", "method": {"name": "r²SCAN+U (U = 3 eV on Cu), with Löwdin's projections of the states", "program": "our DFT code", "known_error": "In our tests on eleven compounds of Cr to Ni, VASP's U, which acts on other orbitals than our DFT code's, gave the d states 1 to 9 points more of the valence edge, in one made the lowest empty state another band's, and moved the d states' centre up by up to 0.4 eV and the anion's p down by up to 0.6 in the five where those were compared, while another choice of orbitals often changes a share by 10 to 60% of itself."}, "notes": ["Our DFT code projects the states on free atoms' orbitals, made orthogonal by Löwdin's method, and our own script averages over energy, so counts and shares are approximate.", "A shell's centre is the mean energy of the middle 80% of its filled states, over all its element's atoms, and its marks are the means around their 10% and 90% points. Its count includes its share of the bonds, so a formally empty shell has one too.", "What a shell has below the lowest energy that is counted, as in the 2s bands of N, O and F, is left out, so its count can be short.", "Energies are from the valence-band top, and states are counted down to −12 eV. A shell may have gaps between its marks, so its centre is a mean and needn't be a level. Weight in a distant band can pull a mark far out, and the centre too.", "The U lowers the filled states of the shell that it acts on and raises the empty ones, so these figures depend on its size.", "The shares of the highest filled and the lowest empty state are means over any states that are degenerate with them. Those within 0.3 eV can differ, since a flatter band nearby can outweigh that state.", "The rest of the states lies in shells that aren't named, such as most elements' outer s, or in no orbital, as between the atoms. Most metals' empty p shells aren't projected on, so their neighbours' counts and shares take in part of that weight.", "The empty d shell of Ca is projected on for the shares, and not for the counts.", "The d shell of Ca is wide enough to take in part of the neighbours' states, so its weight in the filled states can be too high.", "The remaining notes are on the crystal's structure and ground state.", "In our tests on ten oxides and oxychlorides of divalent Cu, the gap in r²SCAN with a U missed measured ones by 0.4 eV on average, and was from 1.0 too narrow to 0.4 too wide.", "r²SCAN+U can choose the wrong magnetic order, or give one to a crystal that really has none."], "caution": "The crystal's structure or ground state is in some doubt; see the notes after the results.", "values": {"filled_shells": {"Cu 3d": {"electrons_per_atom": 9.2, "centre_eV": -4.1, "lower_mark_eV": -5.7, "upper_mark_eV": -1.7}, "O 2p": {"electrons_per_atom": 5.3, "centre_eV": -2.64, "lower_mark_eV": -5.5, "upper_mark_eV": -0.9}}, "shares_within_0.3_eV_of_the_valence_band_top_percent": {"O 2p": 74, "Cu 3d": 21, "Ca 3d": 1, "the rest": 4}, "shares_within_0.3_eV_of_the_conduction_band_bottom_percent": {"Cu 3d": 65, "O 2p": 18, "Ca 3d": 1, "the rest": 17}, "shares_of_the_highest_filled_state_percent": {"O 2p": 77, "Cu 3d": 20, "the rest": 3}, "shares_of_the_lowest_empty_state_percent": {"Cu 3d": 67, "O 2p": 13, "Ca 3d": 1, "the rest": 20}}, "structure": {"cell": {"a": 3.848, "c": 3.155}, "sites": [["Ca", "1a", 0, 0, 0], ["Cu", "1d", 0.5, 0.5, 0.5], ["O", "2e", 0, 0.5, 0.5]], "relaxed_in": "r²SCAN+U (U = 3 eV on Cu)", "starting_structure": "a guess, made by putting other elements into another crystal's structure, and relaxing or resizing it with learned potentials"}, "ground_state": {"method": "r²SCAN+U", "program": "our DFT code", "energy_above_hull_meV_per_atom": 13, "magnetic_order": "antiferromagnetic"}, "notes_on_the_results": {"notes": ["The remaining notes are on the crystal's structure and ground state.", "The crystal's relaxation began in space group Cmme with 8 atoms in the primitive cell, and ended within 0.03 Å of the higher symmetry of space group P4/mmm.", "The electrons with a U may settle in several states, and this is the lowest that a search found in this cell."]}, "run_times": {"this_property": ["Our DFT code, r²SCAN+U single point with density of states, 2 runs (16 atoms, 180 k-points, 900-point k-mesh for the density of states, spin-polarised): 28 to 29 s each on 16 vCPUs (AMD EPYC).", "Of these, the runs added for the analysis of the shells (methods run: r²SCAN+U) used 7.5 vCPU-minutes.", "Of these, the runs added for the analysis of the band edges (methods run: r²SCAN+U) used 7.7 vCPU-minutes.", "A calculation may also rest on runs that weren't added for it."]}}